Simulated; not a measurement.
{"formula": "CuBSe2", "space_group": "Pna2_1", "property": "point defect", "of": {"defect": "F on Se's site", "site": ["Se", "4a", 0.1072, 0.144, 0.607]}, "method": {"name": "HSE06 supercell at one k-point, with the atoms held where r²SCAN left them after a search in PBEsol, and corrected for its size", "program": "VASP 6.6.1, with our DFT code for the band gap and the permittivities, and pydefect 0.10.1 for the correction"}, "notes": ["Only the nearest neighbours are listed, so longer bonds may be left out.", "The remaining notes are on the crystal's structure and ground state.", "r²SCAN puts Cu's and Ag's filled d levels too high, so such a compound's gap is typically 0.6 to 1.1 eV too narrow, and can close."], "caution": "Some of these results are doubtful; see the notes after them.", "structure": {"cell": {"a": 6.137, "b": 7.381, "c": 5.986}, "sites": [["Cu", "4a", 0.0876, 0.1257, 0], ["B", "4a", 0.0647, 0.6266, 0.0084], ["Se", "4a", 0.0577, 0.6044, 0.6558], ["Se", "4a", 0.1072, 0.144, 0.607]], "relaxed_in": "r²SCAN", "starting_structure": "a calculated one from the Alexandria database"}, "values": {"host_band_gap_eV": 2.6, "stable_charges": [1, -1, -2], "transition_levels": [{"charges": "+1/-1", "above_valence_band_eV": 1.27, "below_conduction_band_eV": 1.34}, {"charges": "-1/-2", "above_valence_band_eV": 2.13, "below_conduction_band_eV": 0.47}]}, "ground_state": {"method": "r²SCAN", "program": "our DFT code", "energy_above_hull_meV_per_atom": 44, "magnetic_order": "none"}, "notes_on_the_results": {"notes": ["Charges from +1 to −3 were calculated, in a supercell of 64 atoms whose images lie 11.3 Å apart. There, at one mean-value k-point, away from Γ, VASP relaxed 21 defect structures with PBEsol, and then, with r²SCAN, the best at each charge that the defect held. A relaxation stops, often at its first step in the second functional, once it is predicted to gain under 4 meV more in the first or 8 meV in the second, and that gain is counted. One that runs out of steps may have up to 50 meV left. The size correction (after Kumagai and Oba) uses a static permittivity of 9.3 to 9.8 by axis. Of two sites it is on the one that is lowest at a charge of +1, by 0.23 eV in PBEsol. Its other charges were started only there, and on another site its levels may differ.", "VASP then ran HSE06 on five of the defect's structures and on the perfect cell, with the atoms held. Those are the states that were stable in r²SCAN or might become so, and the hybrid hasn't tested any other charge. The valence-band top is the perfect cell's highest level, moved by r²SCAN's step from its k-point to the true top, and the gap of 2.6 eV is HSE06's by our DFT code.", "As the Fermi level rises through the gap, the defect's charge goes from +1 to −1, then −2. (+1/−1) lies 1.27 eV above the valence-band top and 1.34 eV below the conduction-band bottom. It takes more than one electron at once (negative U), and there the charge 0 lies 0.16 eV higher. (−1/−2) lies 2.13 eV above the valence-band top and 0.47 eV below the conduction-band bottom.", "Counting from the valence-band top, the study from r²SCAN's energies, in the same gap, has (+1/−1) at 1.14 eV; (−1/−2) at 2.07 eV.", "At a charge of +1, it has 1 B at 1.37 Å, where Se had 2 B at 2.09 Å and 2 Cu at 2.36 to 2.41 Å (of which 2 Cu are now 3.00 to 3.58 Å away and 1 B is now 3.14 Å away), and lies 0.8 Å off the site. At a charge of −1, it has 1 B at 1.38 Å and 1 Cu at 2.47 Å, where Se had 2 B at 2.09 Å and 2 Cu at 2.36 to 2.41 Å (of which 1 Cu is now 2.62 Å away and 1 B is now 2.72 Å away), and lies 1.0 Å off the site, and 2 Cu atoms have moved 1.3 to 1.4 Å off their sites. At a charge of −2, with one unpaired electron and 30% of the atoms' spin on one B, it has 1 B at 1.37 Å and 1 Cu at 2.42 Å, where Se had 2 B at 2.09 Å and 2 Cu at 2.36 to 2.41 Å (of which 1 Cu is now 2.70 Å away and 1 B is now 2.77 Å away), and lies 0.9 Å off the site, and one Cu atom has moved 1.5 Å off its site.", "HSE06 often makes so wide a gap too narrow, by a few tenths of an eV or, in the widest, by over 2 eV, so levels may lie further from one edge or both than is given, and one just inside the true gap may be missed.", "Another form of this crystal is 2 meV per atom lower, so this one may be unstable to a distortion that this supercell can't hold."], "on_the_method": {"known_error": "Twenty donors' levels were 0.13 eV from measured ones on average, but the eight deeper than 0.1 eV were 0.3 off and the worst 1.2."}}, "run_times": {"this_property": ["Our DFT code, r²SCAN single point (16 atoms, 36 k-points): 13 s on 4 vCPUs (AMD EPYC).", "Our DFT code, HSE06 single point with band energies (16 atoms, 32 k-points, bands at 4 k-points): 2.3 min on 16 vCPUs (AMD EPYC).", "Our DFT code, r²SCAN single point with band energies (16 atoms, 64 k-points, bands at 4 k-points): 21 s on 4 vCPUs (AMD EPYC).", "Our DFT code, r²SCAN DFPT Γ-point phonons, permittivity and Born charges with their ground state (16 atoms, 72 k-points, further k-points of its own for the field's response): 2.1 min on 16 vCPUs (AMD EPYC).", "pydefect, finite-size charge corrections, 26 runs: 2 to 3 s each on 4 vCPUs (AMD EPYC), summing to 60 s.", "Its runs, timed or not, include those on the perfect crystal, and the semilocal search for the defect's structures."]}}